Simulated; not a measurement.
{"series": "Permittivity and gap: anatase TiO₂ with n times 1 Gd for Ti and 1 interstitial H, in the lowest arrangement found, stress-free", "what_changes": "the share", "about": "These values are gathered from the members' own records, and the series may have further members that aren't given here. A pair of members is compared in the methods that have both. The methods disagree on it if two put it in opposite orders, each by more than any stated margin, and it's otherwise too close to tell if one is within that margin. Signs are counted likewise. A percentage is null where the mean size is within the margin. Agreement between methods doesn't show that they're right.", "quantities": [{"quantity": "1000 over the mean static permittivity", "methods_and_checks": [{"for": ["n = 0"], "about": "DFT in VASP at 0 K, in small ordered cells, from structures that the learned potential PET-MAD proposed. Each functional has its own relaxations. A ferroelectric cell's permittivity is that of one frozen domain. So a dopant or strain that makes it more polar can lower it here, and yet raise it at room temperature, by bringing the Curie point nearer. No such permittivity has a check against measurements. Of the checks against measurements that bear on such cells, r²SCAN+rVV10 passed 1 and missed 2, as the members' records say."}, {"for": ["n = 1 in 16 formula units, Ti₁₅GdHO₃₂", "n = 1 in 8 formula units, Ti₇GdHO₁₆"], "about": "DFT in VASP at 0 K, in small ordered cells, from structures that the learned potential PET-MAD proposed. Each functional has its own relaxations. A ferroelectric cell's permittivity is that of one frozen domain. So a dopant or strain that makes it more polar can lower it here, and yet raise it at room temperature, by bringing the Curie point nearer. No such permittivity has a check against measurements. Of the checks against measurements that bear on such cells, r²SCAN+rVV10 passed 1 and missed 3, as the members' records say. It missed the check of changes with doping and alloying. A doped cell is one arrangement in one shape of cell, either of which can decide the sign of a change."}], "members": [{"member": "n = 0", "r²SCAN+rVV10": 21.0, "PBEsol": 19.3, "LDA": 22.4}, {"member": "n = 1 in 16 formula units, Ti₁₅GdHO₃₂", "note": "By formal charges, its ions' shifts give a polarisation in µC/cm² of 0.2 in r²SCAN+rVV10, 0.8 in PBEsol and 1.7 in the LDA. Its own record lists a doubt.", "r²SCAN+rVV10": 22.3, "PBEsol": 20.1, "LDA": 23.2}, {"member": "n = 1 in 8 formula units, Ti₇GdHO₁₆", "note": "By formal charges, its ions' shifts give a polarisation in µC/cm² of 6 in r²SCAN+rVV10, 5.9 in PBEsol and 6.3 in the LDA. Its own record lists a doubt.", "r²SCAN+rVV10": 24.5, "PBEsol": 21.0, "LDA": 31.4}], "agreement": {"margin": 0.4, "all methods": {"on_each_member's_sign": {"agree": 3, "disagree": 0}, "on_each_pair's_order": {"agree": 3, "disagree": 0}}, "PBEsol against r²SCAN+rVV10": {"on_each_member's_sign": {"agree": 3, "disagree": 0}, "on_each_pair's_order": {"agree": 3, "disagree": 0}, "mean_difference": -2.47, "mean_absolute_difference_as_percent_of_the_mean_size": 10.9, "mean_absolute_difference_in_changes_between_members_as_percent_of_their_mean_size": 51.4}, "LDA against r²SCAN+rVV10": {"on_each_member's_sign": {"agree": 3, "disagree": 0}, "on_each_pair's_order": {"agree": 3, "disagree": 0}, "mean_difference": 3.07, "mean_absolute_difference_as_percent_of_the_mean_size": 13.6, "mean_absolute_difference_in_changes_between_members_as_percent_of_their_mean_size": 171.4}}}, {"quantity": "the permittivity between fields of ±1 MV/cm along the most polarisable axis", "methods_and_checks": [{"for": ["n = 0"], "about": "DFT in VASP at 0 K, in small ordered cells, from structures that the learned potential PET-MAD proposed. Each functional has its own relaxations. Of the checks against measurements that bear on such cells, r²SCAN+rVV10 passed none and missed 1, as the members' records say."}, {"for": ["n = 1 in 16 formula units, Ti₁₅GdHO₃₂", "n = 1 in 8 formula units, Ti₇GdHO₁₆"], "about": "DFT in VASP at 0 K, in small ordered cells, from structures that the learned potential PET-MAD proposed. Each functional has its own relaxations. Of the checks against measurements that bear on such cells, r²SCAN+rVV10 passed none and missed 1, as the members' records say. A doped cell is one arrangement in one shape of cell, either of which can decide the sign of a change."}], "members": [{"member": "n = 0", "r²SCAN+rVV10": 57.3, "PBEsol": 62.6, "LDA": 53.1}, {"member": "n = 1 in 16 formula units, Ti₁₅GdHO₃₂", "note": "Its own record lists a doubt.", "r²SCAN+rVV10": 53.8, "PBEsol": 60.2, "LDA": 46.1}, {"member": "n = 1 in 8 formula units, Ti₇GdHO₁₆", "note": "Its own record lists a doubt.", "r²SCAN+rVV10": 56.6, "PBEsol": 63.6, "LDA": 39.6}], "agreement": {"margin": 1.6, "all methods": {"on_each_member's_sign": {"agree": 3, "disagree": 0}, "on_each_pair's_order": {"agree": 1, "disagree": 1, "too_close_to_tell": 1}}, "PBEsol against r²SCAN+rVV10": {"on_each_member's_sign": {"agree": 3, "disagree": 0}, "on_each_pair's_order": {"agree": 2, "disagree": 0, "too_close_to_tell": 1}, "mean_difference": 6.23, "mean_absolute_difference_as_percent_of_the_mean_size": 11.2, "mean_absolute_difference_in_changes_between_members_as_percent_of_their_mean_size": 48.6}, "LDA against r²SCAN+rVV10": {"on_each_member's_sign": {"agree": 3, "disagree": 0}, "on_each_pair's_order": {"agree": 1, "disagree": 1, "too_close_to_tell": 1}, "mean_difference": -9.63, "mean_absolute_difference_as_percent_of_the_mean_size": 17.2, "mean_absolute_difference_in_changes_between_members_as_percent_of_their_mean_size": 365.7}}}, {"quantity": "the gap, in eV", "methods_and_checks": [{"for": ["n = 0"], "about": "DFT in VASP at 0 K, in small ordered cells, from structures that the learned potential PET-MAD proposed. Each functional has its own relaxations, but for the hybrids and any G₀W₀, which are on the r²SCAN+rVV10 structures. Of the checks against measurements that bear on such cells, HSE06 passed 1 and missed none, as the members' records say."}, {"for": ["n = 1 in 16 formula units, Ti₁₅GdHO₃₂", "n = 1 in 8 formula units, Ti₇GdHO₁₆"], "about": "DFT in VASP at 0 K, in small ordered cells, from structures that the learned potential PET-MAD proposed. Each functional has its own relaxations, but for the hybrids and any G₀W₀, which are on the r²SCAN+rVV10 structures. Of the checks against measurements that bear on such cells, HSE06 passed 1 and missed none, as the members' records say. A doped cell is one arrangement in one shape of cell, either of which can decide the sign of a change."}], "members": [{"member": "n = 0", "r²SCAN+rVV10": 2.55, "PBEsol": 2.14, "LDA": 2.11, "HSE06": 3.69, "dielectric-dependent hybrid": 3.5, "G₀W₀": 3.91}, {"member": "n = 1 in 16 formula units, Ti₁₅GdHO₃₂", "note": "Its own record lists a doubt.", "r²SCAN+rVV10": 2.56, "PBEsol": 2.18, "LDA": 2.18, "HSE06": 3.71, "dielectric-dependent hybrid": 3.62}, {"member": "n = 1 in 8 formula units, Ti₇GdHO₁₆", "note": "Its own record lists a doubt.", "r²SCAN+rVV10": 2.72, "PBEsol": 2.29, "LDA": 2.36, "HSE06": 3.89, "dielectric-dependent hybrid": 3.87}], "agreement": {"margin": 0.02, "all methods": {"on_each_member's_sign": {"agree": 3, "disagree": 0}, "on_each_pair's_order": {"agree": 2, "disagree": 0, "too_close_to_tell": 1}}, "PBEsol against r²SCAN+rVV10": {"on_each_member's_sign": {"agree": 3, "disagree": 0}, "on_each_pair's_order": {"agree": 2, "disagree": 0, "too_close_to_tell": 1}, "mean_difference": -0.407, "mean_absolute_difference_as_percent_of_the_mean_size": 15.6, "mean_absolute_difference_in_changes_between_members_as_percent_of_their_mean_size": 29.4}, "LDA against r²SCAN+rVV10": {"on_each_member's_sign": {"agree": 3, "disagree": 0}, "on_each_pair's_order": {"agree": 2, "disagree": 0, "too_close_to_tell": 1}, "mean_difference": -0.393, "mean_absolute_difference_as_percent_of_the_mean_size": 15.1, "mean_absolute_difference_in_changes_between_members_as_percent_of_their_mean_size": 47.1}, "HSE06 against r²SCAN+rVV10": {"on_each_member's_sign": {"agree": 3, "disagree": 0}, "on_each_pair's_order": {"agree": 2, "disagree": 0, "too_close_to_tell": 1}, "mean_difference": 1.15, "mean_absolute_difference_as_percent_of_the_mean_size": 44.2, "mean_absolute_difference_in_changes_between_members_as_percent_of_their_mean_size": 17.6}, "dielectric-dependent hybrid against r²SCAN+rVV10": {"on_each_member's_sign": {"agree": 3, "disagree": 0}, "on_each_pair's_order": {"agree": 2, "disagree": 0, "too_close_to_tell": 1}, "mean_difference": 1.05, "mean_absolute_difference_as_percent_of_the_mean_size": 40.4, "mean_absolute_difference_in_changes_between_members_as_percent_of_their_mean_size": 117.6}}}]}